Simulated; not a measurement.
{"formula": "LaPt4Sn", "space_group": "F-43m", "property": "electric field gradients and quadrupole couplings", "method": {"name": "r²SCAN", "program": "dft", "known_error": "These runs use's own PAW data, which differ from the ground state's."}, "notes": ["The gradients are for atoms at rest. Vzz is the tensor's principal value of largest size.", "Spin–orbit coupling is left out, which can move the gradients at and beside Pt and Sn. In our tests it moved some heavy elements' by next to nothing, and Bi's in Bi₂Se₃ by over half.", "We haven't compared a gradient at Pt with measurement, so the known error doesn't cover it."], "structure": {"cell": {"a": 7.709}, "sites": [["La", "4a", 0, 0, 0], ["Pt", "16e", 0.6245, 0.6245, 0.6245], ["Sn", "4c", 0.25, 0.25, 0.25]], "relaxed_in": "r²SCAN", "starting_structure": "a calculated one from the Alexandria database"}, "values": {"sites": {"La": {"Vzz_1e21_V_per_m2": 0.0}, "Pt": {"Vzz_1e21_V_per_m2": -27.2, "asymmetry": 0.0, "Vzz_axis": "along ⟨111⟩"}, "Sn": {"Vzz_1e21_V_per_m2": 0.0}}}, "ground_state": {"method": "r²SCAN", "program": "dft", "energy_above_hull_meV_per_atom": 99, "magnetic_order": "none"}, "notes_on_the_results": {"notes": ["Among the atoms of Pt, Vzz lies along 4 different directions.", "By Löwdin's projections in the DFT code, Pt's d orbitals hold 8.97 electrons, and dxy + dx²−y² − (dxz + dyz)/2 − dz² is +0.10, with z along the axis of Vzz. These counts move charge from anions to cations, so they compare only between sites with like neighbours, and to about 0.03 electron. A positive imbalance makes Vzz more positive, but uneven p orbitals, which aren't counted, often outweigh it.", "The gradient at Pt is what is left of large parts that cancel."]}, "run_times": {"this_property": ["r²SCAN single point with electric field gradients (6 atoms, 15×15×15 k-mesh): 42 s on 4 vCPUs (Intel Xeon).", "r²SCAN single point with electric field gradients on a coarser k-mesh as a check (6 atoms, 12×12×12 k-mesh): 29 s on 4 vCPUs (Intel Xeon).", "r²SCAN single point (6 atoms, 9×9×9 k-mesh): 13 s on 4 vCPUs (AMD EPYC).", "Together these used 5.6 vCPU-minutes."]}}